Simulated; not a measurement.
{"formula": "La5Sc4Sn4", "space_group": "I4/m", "property": "magnetic ground state among collinear orders", "method": {"name": "r²SCAN", "program": "dft", "known_error": "On metals with no moment on V to Ni or in an f shell in our tests, it told rightly whether a magnet has a net moment or is an antiferromagnet in 4 of 7, gave moments to 7 of 18 that have no magnetic order, and made weak magnets' moments several times too large. Its competing phases and elements may have used any of our builds. Put on one zero, their energies agreed within 0.13 meV per atom in nine of ten, but about one magnetic run in fifty ended in another state."}, "notes": ["The moments are spins alone, and a site's is that within a sphere whose radius is about 0.4 of its atom's shortest bond.", "A label such as La1 counts that element's sites, in the structure's order.", "The values with spin–orbit coupling rest on a further run, with no atom moved and the spins started along c. All the others leave it out.", "The polarisation is averaged over about 0.1 eV.", "r²SCAN can give a metal moments that are too large, or that the real one lacks, and can choose the wrong order."], "caution": "Some of these results are doubtful; see the notes after them.", "structure": {"cell": {"a": 13.219, "c": 4.549}, "sites": [["La", "2a", 0, 0, 0], ["La", "8h", 0.2939, 0.3683, 0], ["Sc", "8h", 0.0942, 0.5808, 0], ["Sn", "8h", 0.0589, 0.2503, 0]], "relaxed_in": "r²SCAN", "starting_structure": "a calculated one from the Alexandria database"}, "values": {"magnetic_order": "ferromagnetic", "kind_of_order_is_decided_in_this_method": false, "net_moment_μB_per_formula_unit": 6.41, "magnetisation_T": 0.19, "site_moments_μB": {"La1": 0.37, "La2": 0.34, "Sc": 0.33, "Sn": -0.06}, "spin_polarisation_at_fermi_level_percent": 15, "with_spin_orbit": {"sizes_of_spin_moments_μB": {"La": 0.33, "Sc": 0.33}, "net_spin_moment_μB_per_formula_unit": 6.12}, "without_it_on_the_same_k_points": {"sizes_of_spin_moments_μB": {"La": 0.33, "Sc": 0.33}, "net_spin_moment_μB_per_formula_unit": 6.11}, "list_of_orders": [{"order": "parallel spins", "energy_meV_per_magnetic_atom": 0}, {"order": "spins opposed in half of the Sc–Sc pairs at 3.25 Å and half at 3.28 Å (0.3 μB on only 1/5 of the La and 0.2 μB on Sc)", "energy_meV_per_magnetic_atom": 8.7}, {"order": "spins opposed in half of the Sc–Sc pairs at 3.25 Å and all at 3.28 Å (0.1 μB on La and 0.2 μB on Sc)", "energy_meV_per_magnetic_atom": 9.3}]}, "ground_state": {"method": "r²SCAN", "program": "dft", "energy_above_hull_meV_per_atom": 36}, "notes_on_the_results": {"notes": ["By their coarse meshes of k-points, the list's energies can be several meV off.", "The magnetic order is undecided, since the lowest states are too close to rank with confidence. One of them has a net moment of 5.3 μB per formula unit, and the values are for another.", "This is the lowest state found from 72 collinear starts. The list's distances and energies, per La or Sc atom, are from rougher runs with fewer k-points, on the structure relaxed from parallel spins. With the two compared states relaxed and with the full k-points, the best other state (spins opposed in half of the Sc–Sc pairs at 3.25 Å and all at 3.28 Å) lies 6.5 meV per La or Sc atom higher. The list leaves out further states, from +9.6 up."]}}